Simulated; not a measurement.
{"formula": "NaFeCl5", "space_group": "C2/c", "property": "band gap", "method": {"name": "HSE06, without phonons or spin–orbit coupling", "program": "dft", "known_error": "In our tests on 44 magnetic insulators of 3d metals, HSE06 missed the measured gap, mostly an edge of absorption, by 0.7 eV on average, and was usually too wide."}, "notes": ["Whether the gap is direct is judged in the zone of the magnetic cell, which is twice as large as the crystal's primitive cell and folds its bands.", "HSE06 can hold up moments and open a false gap in a compound that is really a metal, as many with one d electron or a mixed valence are.", "The remaining notes are on the crystal's structure and ground state.", "r²SCAN+U+rVV10 can choose the wrong magnetic order, or give one to a crystal that really has none."], "values": {"band_gap_eV": 1.09, "gap_type": "direct", "least_direct_gap_eV": 1.09, "sizes_of_the_largest_moments_within_atomic_spheres_μB": {"Fe": 3.64}}, "structure": {"cell": {"a": 7.442, "b": 10.237, "c": 9.046, "beta": 108.98}, "sites": [["Na", "4e", 0, 0.3774, 0.25], ["Fe", "4a", 0, 0, 0], ["Cl", "4e", 0, 0.1011, 0.25], ["Cl", "8f", 0.1191, 0.1881, 0.6185], ["Cl", "8f", 0.1999, 0.426, 0.9568]], "relaxed_in": "r²SCAN+U+rVV10 (U = 2.5 eV on Fe)", "starting_structure": "a calculated one from the Alexandria database"}, "ground_state": {"method": "r²SCAN+U+rVV10", "program": "dft", "energy_above_hull_meV_per_atom": 125, "band_gap_eV": 0.37, "magnetic_order": "antiferromagnetic"}, "run_times": {"this_property": ["HSE06 single point with band energies (28 atoms, 12 k-points, bands at 8 k-points, spin-polarised): 1.8 min on 32 vCPUs (Intel Xeon)."]}}